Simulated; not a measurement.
{"series": "The size of a vacancy of N in metals", "what_changes": "the host", "about": "These values are gathered from the members' own records, and the series may have further members that aren't given here. A pair of members is compared in the methods that have both. The methods disagree on it if two put it in opposite orders, each by more than any stated margin, and it's otherwise too close to tell if one is within that margin. Signs are counted likewise. A percentage is null where the mean size is within the margin. Agreement between methods doesn't show that they're right.", "quantities": [{"quantity": "the relaxation volume, in Å³", "methods_and_checks": ["Plane-wave PAW DFT, from supercells' stresses, with each method on its own lattice. On about 4×4×4 k-points the main method (PBEsol, or RPBE in Fe, Co and Ni) missed 63 measured volumes of solutes and vacancies in elemental metals by just over 25% of their mean size on average, with every clear sign right, which narrowly fails a mark that was set beforehand. It was worst in iron and for both vacancies that were checked, whose contractions came out about twice the measured ones. No compound was checked. The series' departures from straight lines depend on the k-mesh, and are unsure."], "members": [{"member": "WC-type TaN", "PBEsol": -0.4, "r²SCAN": -0.2, "RPBE": -0.2}, {"member": "rock-salt TiN", "PBEsol": -0.3, "r²SCAN": -0.5, "RPBE": -0.3}, {"member": "rock-salt ZrN", "PBEsol": 0.3, "r²SCAN": 0.3, "RPBE": 0.3}], "agreement": {"margin": 0.7, "all methods": {"on_each_member's_sign": {"agree": 0, "disagree": 0, "too_close_to_tell": 3}, "on_each_pair's_order": {"agree": 0, "disagree": 0, "too_close_to_tell": 3}}, "r²SCAN against PBEsol": {"on_each_member's_sign": {"agree": 0, "disagree": 0, "too_close_to_tell": 3}, "on_each_pair's_order": {"agree": 0, "disagree": 0, "too_close_to_tell": 3}, "mean_difference": 0.0, "mean_absolute_difference_as_percent_of_the_mean_size": null, "mean_absolute_difference_in_changes_between_members_as_percent_of_their_mean_size": null}, "RPBE against PBEsol": {"on_each_member's_sign": {"agree": 0, "disagree": 0, "too_close_to_tell": 3}, "on_each_pair's_order": {"agree": 0, "disagree": 0, "too_close_to_tell": 3}, "mean_difference": 0.0667, "mean_absolute_difference_as_percent_of_the_mean_size": null, "mean_absolute_difference_in_changes_between_members_as_percent_of_their_mean_size": null}}}]}